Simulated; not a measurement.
{"formula": "SrNb(BO3)2", "space_group": "P-1", "property": "electric field gradients and quadrupole couplings", "method": {"name": "r²SCAN", "program": "dft", "known_error": "In our tests on 74 crystals, none a known magnet or with a U, 83 quadrupole couplings lay typically 10% from the measured ones, but small ones can be far off, and in four salts with nearly degenerate d orbitals Fe's Mössbauer splittings were mostly 1.6 to 3 times too large."}, "notes": ["The gradients are for atoms at rest. Vzz is the tensor's principal value of largest size. A coupling is the size of eQVzz/h, for the isotope's tabulated quadrupole moment Q (Stone, IAEA, INDC(NDS)-0833, 2021). A site's number counts its element's sites in the structure's order.", "The gradients are those of the magnetic state, whose order, uneven filling of the orbitals or slight distortion can give a site a gradient or an asymmetry that the structure's symmetry forbids. Where it makes a site's atoms differ, the largest is given. An NQR line leaves out the hyperfine field of that order, which would split it.", "The remaining notes are on the crystal's structure and ground state.", "r²SCAN can choose the wrong magnetic order, or give one to a crystal that really has none."], "caution": "Some of these results are doubtful; see the notes after them.", "structure": {"cell": {"a": 4.942, "b": 4.985, "c": 6.171, "alpha": 66.95, "beta": 89.84, "gamma": 61.45}, "sites": [["Sr", "1a", 0, 0, 0], ["Nb", "1f", 0.5, 0, 0.5], ["B", "2i", 0.2344, 0.52, 0.7147], ["O", "2i", 0.0612, 0.4288, 0.2798], ["O", "2i", 0.296, 0.7664, 0.711], ["O", "2i", 0.4812, 0.2206, 0.7287]], "relaxed_in": "r²SCAN", "starting_structure": "a calculated one from the Alexandria database"}, "values": {"sites": {"Sr": {"Vzz_1e21_V_per_m2": -3.52, "asymmetry": 0.59, "isotope": "87Sr", "quadrupole_coupling_size_MHz": 26.0, "highest_NQR_line_MHz": 4.2}, "Nb": {"Vzz_1e21_V_per_m2": 8.07, "asymmetry": 0.37, "isotope": "93Nb", "quadrupole_coupling_size_MHz": 62.4, "highest_NQR_line_MHz": 10.3}, "B": {"Vzz_1e21_V_per_m2": 2.7, "asymmetry": 0.19, "Vzz_axis": "at 89° to its shortest bond (to O)", "isotope": "11B", "quadrupole_coupling_size_MHz": 2.65, "highest_NQR_line_MHz": 1.33}, "O1": {"Vzz_1e21_V_per_m2": -6.52, "asymmetry": 0.83, "isotope": "17O", "quadrupole_coupling_size_MHz": 4.03, "highest_NQR_line_MHz": 1.1}, "O2": {"Vzz_1e21_V_per_m2": 5.42, "asymmetry": 0.84, "isotope": "17O", "quadrupole_coupling_size_MHz": 3.35, "highest_NQR_line_MHz": 0.911}, "O3": {"Vzz_1e21_V_per_m2": -5.56, "asymmetry": 1.0, "isotope": "17O", "quadrupole_coupling_size_MHz": 3.44, "highest_NQR_line_MHz": 0.912}}}, "ground_state": {"method": "r²SCAN", "program": "dft", "energy_above_hull_meV_per_atom": 71, "magnetic_order": "ferromagnetic", "kind_of_order_is_decided_in_this_method": false}, "notes_on_the_results": {"notes": ["By Löwdin's projections, B's p orbital along the axis of Vzz holds 0.52 electrons, and the two across it 0.64 each on average. These counts move charge from anions to cations, so they compare only between sites with like neighbours, and to about 0.03 electron. In our tests an imbalance of under 0.2 electron followed the gradient poorly.", "Where the asymmetry is near 1, Vzz's sign and axis say little.", "The remaining notes are on the crystal's structure and ground state.", "The magnetic order is undecided, since the lowest states are too close to rank with confidence.", "The gap depends on the order: in r²SCAN and on the same k-points, another state, with opposed spins and no net moment, has a gap that is 0.07 eV wider.", "Without a U, the gap in r²SCAN of a compound with moments on an open d shell can be several times too narrow."]}, "run_times": {"this_property": ["r²SCAN single point with electric field gradients (10 atoms, 384 k-points, spin-polarised): 26 s on 16 vCPUs (AMD EPYC).", "r²SCAN single point (10 atoms, 384 k-points, spin-polarised): 36 s on 16 vCPUs (AMD EPYC).", "Together these used 17 vCPU-minutes."]}}